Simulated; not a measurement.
{"material": "amorphous SiO₂/largely crystalline HfO₂ with an oxide layer of 75% Dy and 25% Ce", "family": "dipole layers between amorphous silica and largely crystalline hafnia", "design": {"dopant": "Ce", "codopant": "Dy", "share": 75}, "added_cations_1e14_per_cm2": {"Ce": 1.81, "Dy": 5.44}, "method": "Learned potentials made this structure. NEP89 quenched the two films, and PET-MAD relaxed them, and then, with every mass set to 25 u, melted the middle of the stack at 5000 K, held it at 3200 K for 4.5 ps, cooled it to 1400 K in 9 ps and then to 100 K, and relaxed it. r²SCAN in our DFT code at 500 eV (PAW, Γ point, dipole correction) then relaxed it for up to 12 steps, towards 0.12 eV/Å. Atoms tagged 0 stayed where the potentials put them, and those tagged 2 moved as one body. The undoped stacks' and crystalline oxides' values were calculated beforehand in our DFT code, with the same PAW files. A threshold shift is the vacuum step of a blank, which is the same stack with a layer of HfO₂, less this stack's. The learned potential is poor for open 4f shells, so it melted Y in place of Dy, and only the DFT relaxation tells the two apart. There Dy is trivalent, with its 4f electrons held in the core, so their levels are left out of the gap.", "check_against_measurements": "This method missed its check: for six elements, differences between mean shifts were 0.32 V off, where 0.25 was allowed and predicting no change gives 0.44. That supports a large change's direction, and not its size. The other quantities are unchecked. No measured shift was compared for Ce. Measured with Dy alone, in other stacks: about −0.25 V from a 1 nm cap, of which an unknown share reached the interface (Van Elshocht et al., Journal of Vacuum Science and Technology B 27, 209, 2009).", "limits": "There is no silicon channel, gate metal or fixed charge, and the layer was put at the interface by hand. The potentials have no explicit long-range electrostatics. PET-MAD's energies favour large dipoles more than r²SCAN's do, so it probably exaggerates differences between layers. The slab's free faces can set its gap. The melt's height is fixed by an assumed volume for each oxide, which the added thickness mostly repeats.", "note": "This is one small glass. Its step scatters from glass to glass by 0.6 to 1.2 V, depending on the layer, so only the mean of many is a prediction. A state's shares are as our DFT code divides it among the atoms, and another division would give other shares.", "caution": "Some of these results are doubtful; see the notes after them.", "zero_of_the_shifts": "The blank only adds HfO₂ to HfO₂, which should shift nothing, yet its vacuum step lies 0.26 ± 0.05 V from that of the stack with no layer, for an unknown cause. So the zero of these shifts is unsure by about that much, and those from the blank were mostly more negative than the measured ones.", "threshold_shift_of_all_cells_V": {"mean": -0.515, "standard_error": 0.065, "cells": 123, "mean_from_the_stack_with_no_layer": -0.246}, "r2SCAN": {"vacuum_step_hafnia_less_silica_eV": -0.369, "slab_gap_eV": 1.46, "highest_filled_state_shares": {"O": 0.95, "Si": 0.0, "Hf": 0.04, "Dy": 0.0, "Ce": 0.0}, "lowest_empty_state_shares": {"O": 0.04, "Si": 0.0, "Hf": 0.0, "Dy": 0.0, "Ce": 0.96}, "threshold_shift_V": -1.215, "largest_force_left_eV_per_angstrom": 0.111, "dopants": {"Ce": {"effective_coordination_number": 5.52, "oxygen_bond_angstrom": 2.25, "share_of_its_oxygens_on_Si": 0.38, "share_of_its_oxygens_on_Hf": 0.85}, "Dy": {"effective_coordination_number": 5.41, "oxygen_bond_angstrom": 2.243, "share_of_its_oxygens_on_Si": 0.34, "share_of_its_oxygens_on_Hf": 0.69}}, "Si_O_Si_bridges": 42, "oxygens_on_one_Si": 12, "O_O_bonds": 0}, "structure_from_the_learned_potentials": {"cell_angstrom": [10.5, 10.5, 29.0], "elements": "O O Si O O O O Si O O O Si O O O Si O Si Si O O O O O O O Si O Si Si O O O Si O O Si O Si O Si O O O O Si O O Si O Si O O O O Si O O Si O O Si Si O O Si Si O Si Si O O O Hf O Hf O Hf Hf Hf Hf Hf O O O O O Hf O O O O O O O Hf O Hf O Hf O Hf O O Hf O Hf O Hf O O O Hf O O O O Hf O O O O O Hf O Hf Hf O O O Hf O Hf O O O O Hf O Hf O O O O O O Dy Ce Dy Ce Dy O Dy Dy O O O O O O O Dy O O O", "tags": "011101100111100111110100110110010101000001100110000011000111101100001101111222121222221211121211222122211122121111222122121211211211111122222121111111111111111111111", "positions_angstrom": [[8.967, 6.445, 8.182], [7.295, 9.729, 15.188], [2.765, 2.736, 11.604], [4.604, 7.106, 9.545], [9.405, 0.626, 8.068], [7.697, 5.509, 12.248], [8.286, 3.063, 11.616], [9.169, 3.607, 6.313], [5.308, 5.463, 5.354], [6.281, 2.614, 13.361], [9.419, 4.977, 10.365], [7.148, 7.023, 11.819], [3.524, 8.702, 11.88], [7.286, 8.563, 7.945], [1.901, 3.538, 7.595], [0.016, 8.156, 13.598], [1.468, 7.841, 14.243], [2.08, 4.316, 8.998], [8.986, 10.483, 9.478], [2.906, 9.286, 9.607], [4.008, 9.13, 7.434], [3.686, 4.661, 9.092], [6.119, 5.39, 7.786], [0.86, 5.498, 8.855], [5.343, 10.142, 11.119], [7.324, 8.015, 13.162], [3.455, 10.267, 8.43], [10.276, 1.614, 13.381], [4.016, 10.295, 12.059], [6.698, 5.622, 6.235], [3.082, 10.198, 5.272], [7.88, 0.707, 12.645], [2.336, 0.606, 7.606], [7.802, 8.279, 14.753], [7.866, 4.524, 5.888], [9.683, 0.565, 10.824], [9.377, 0.523, 6.441], [7.292, 7.122, 5.879], [1.704, 3.716, 5.992], [3.676, 7.601, 5.139], [1.979, 0.696, 6.011], [4.515, 10.265, 13.606], [5.565, 6.749, 11.878], [3.804, 6.419, 7.319], [4.608, 0.813, 8.952], [7.14, 2.071, 12.106], [7.351, 0.143, 9.515], [8.884, 2.026, 5.988], [8.414, 7.812, 8.856], [9.402, 3.874, 7.898], [4.685, 5.792, 8.51], [0.396, 0.261, 5.863], [1.831, 3.343, 10.318], [4.098, 3.574, 11.547], [2.661, 4.949, 5.429], [9.754, 5.168, 8.803], [0.123, 4.007, 5.63], [1.996, 3.228, 12.949], [9.544, 0.523, 12.479], [2.319, 6.775, 10.746], [7.713, 7.434, 10.353], [7.172, 8.71, 6.311], [8.928, 4.506, 11.822], [6.194, 2.008, 10.785], [8.358, 9.813, 5.942], [4.127, 9.036, 5.818], [3.829, 6.07, 5.736], [2.122, 2.226, 5.435], [3.393, 7.897, 10.363], [5.888, 0.646, 9.982], [5.762, 9.239, 5.645], [9.479, 8.931, 9.292], [0.512, 6.919, 19.842], [9.195, 5.79, 19.719], [3.262, 6.021, 13.517], [3.852, 9.448, 22.326], [0.35, 5.566, 23.806], [2.099, 1.611, 23.43], [0.618, 3.062, 14.518], [7.347, 4.204, 22.336], [5.382, 5.603, 19.711], [2.1, 6.863, 23.434], [9.09, 5.614, 21.855], [7.352, 8.012, 23.861], [9.088, 0.363, 21.843], [0.35, 8.009, 23.857], [3.832, 9.701, 20.212], [0.349, 4.2, 22.332], [7.409, 9.94, 20.076], [2.004, 9.616, 18.155], [6.48, 1.99, 19.496], [5.602, 8.333, 22.046], [4.091, 7.552, 15.879], [2.099, 5.613, 21.851], [9.346, 9.629, 18.142], [2.376, 6.352, 15.59], [7.347, 2.759, 23.859], [7.349, 9.45, 22.327], [9.096, 3.087, 22.043], [0.421, 8.315, 18.437], [9.099, 8.333, 22.043], [0.348, 9.449, 22.328], [7.344, 0.317, 23.801], [0.279, 4.433, 20.293], [3.61, 3.044, 17.302], [0.36, 9.672, 20.191], [9.095, 1.613, 23.429], [5.598, 3.087, 22.045], [2.186, 0.405, 19.683], [5.601, 5.616, 21.853], [0.633, 1.624, 19.3], [3.637, 1.565, 18.85], [0.214, 2.973, 17.771], [5.194, 4.32, 18.09], [3.851, 0.314, 23.8], [2.101, 3.084, 22.04], [0.35, 2.757, 23.852], [9.258, 0.486, 19.626], [5.597, 0.364, 21.841], [3.85, 8.008, 23.857], [7.335, 4.603, 20.04], [2.1, 8.334, 22.042], [7.611, 7.144, 19.817], [5.601, 6.863, 23.439], [3.616, 6.784, 19.537], [5.577, 5.728, 16.348], [5.597, 1.61, 23.43], [9.352, 7.038, 17.831], [5.69, 6.881, 18.058], [0.341, 0.316, 23.799], [5.522, 0.399, 19.67], [1.724, 2.492, 16.236], [2.064, 5.441, 19.75], [8.951, 1.859, 18.216], [1.72, 7.109, 17.324], [1.93, 4.101, 18.237], [7.346, 5.567, 23.817], [9.098, 6.864, 23.439], [3.846, 2.756, 23.859], [3.85, 4.2, 22.334], [2.097, 0.361, 21.847], [3.664, 4.843, 16.116], [3.849, 5.566, 23.808], [9.728, 3.29, 15.924], [9.385, 4.532, 18.109], [3.82, 4.399, 20.295], [5.96, 0.923, 14.819], [1.464, 5.717, 12.42], [5.334, 4.691, 12.791], [7.439, 8.383, 18.17], [9.151, 5.565, 16.09], [3.064, 1.075, 11.668], [3.819, 8.327, 18.024], [4.656, 7.781, 13.722], [5.021, 2.079, 16.297], [5.69, 5.953, 14.407], [9.406, 7.871, 14.801], [10.051, 4.393, 12.94], [7.3, 7.254, 15.922], [10.303, 7.083, 12.412], [10.095, 9.602, 13.009], [7.33, 3.328, 18.143], [0.879, 5.152, 14.962], [5.606, 9.695, 18.035], [7.223, 4.621, 16.332]]}, "structure_after_r2SCAN": {"cell_angstrom": [10.5, 10.5, 29.0], "elements": "O O Si O O O O Si O O O Si O O O Si O Si Si O O O O O O O Si O Si Si O O O Si O O Si O Si O Si O O O O Si O O Si O Si O O O O Si O O Si O O Si Si O O Si Si O Si Si O O O Hf O Hf O Hf Hf Hf Hf Hf O O O O O Hf O O O O O O O Hf O Hf O Hf O Hf O O Hf O Hf O Hf O O O Hf O O O O Hf O O O O O Hf O Hf Hf O O O Hf O Hf O O O O Hf O Hf O O O O O O Dy Ce Dy Ce Dy O Dy Dy O O O O O O O Dy O O O", "tags": "011101100111100111110100110110010101000001100110000011000111101100001101111222121222221211121211222122211122121111222122121211211211111122222121111111111111111111111", "positions_angstrom": [[8.967, 6.445, 8.182], [7.283, 9.736, 15.084], [2.728, 2.71, 11.567], [4.605, 7.134, 9.499], [9.405, 0.626, 8.068], [7.653, 5.505, 12.204], [8.264, 3.068, 11.583], [9.169, 3.607, 6.313], [5.308, 5.463, 5.354], [6.261, 2.587, 13.307], [9.408, 4.976, 10.352], [7.085, 7.003, 11.748], [3.485, 8.692, 11.827], [7.286, 8.563, 7.945], [1.901, 3.538, 7.595], [-0.021, 8.136, 13.478], [1.412, 7.829, 14.15], [2.076, 4.326, 8.992], [8.98, 10.474, 9.467], [2.88, 9.288, 9.583], [4.008, 9.13, 7.434], [3.687, 4.66, 9.088], [6.119, 5.39, 7.786], [0.86, 5.498, 8.855], [5.31, 10.156, 11.124], [7.234, 8.035, 13.05], [3.455, 10.267, 8.43], [10.271, 1.599, 13.332], [3.954, 10.289, 12.026], [6.698, 5.622, 6.235], [3.082, 10.198, 5.272], [7.877, 0.691, 12.579], [2.336, 0.606, 7.606], [7.752, 8.287, 14.621], [7.866, 4.524, 5.888], [9.698, 0.592, 10.778], [9.377, 0.523, 6.441], [7.292, 7.122, 5.879], [1.704, 3.716, 5.992], [3.676, 7.601, 5.139], [1.979, 0.696, 6.011], [4.44, 10.256, 13.574], [5.513, 6.693, 11.774], [3.804, 6.419, 7.319], [4.608, 0.813, 8.952], [7.137, 2.055, 12.062], [7.344, 0.103, 9.524], [8.884, 2.026, 5.988], [8.414, 7.812, 8.856], [9.402, 3.874, 7.898], [4.685, 5.792, 8.51], [0.396, 0.261, 5.863], [1.795, 3.357, 10.301], [4.084, 3.496, 11.481], [2.661, 4.949, 5.429], [9.754, 5.168, 8.803], [0.123, 4.007, 5.63], [1.978, 3.237, 12.903], [9.537, 0.525, 12.423], [2.307, 6.756, 10.657], [7.682, 7.424, 10.311], [7.172, 8.71, 6.311], [8.891, 4.511, 11.798], [6.206, 2.01, 10.734], [8.358, 9.813, 5.942], [4.127, 9.036, 5.818], [3.829, 6.07, 5.736], [2.122, 2.226, 5.435], [3.371, 7.89, 10.317], [5.885, 0.632, 9.977], [5.762, 9.239, 5.645], [9.484, 8.924, 9.292], [0.399, 6.994, 19.675], [9.098, 5.862, 19.51], [3.205, 6.034, 13.402], [3.765, 9.475, 22.082], [0.263, 5.594, 23.562], [2.012, 1.638, 23.185], [0.596, 3.052, 14.478], [7.26, 4.231, 22.092], [5.314, 5.653, 19.51], [2.013, 6.89, 23.19], [9.003, 5.641, 21.61], [7.265, 8.039, 23.616], [9.001, 0.39, 21.598], [0.263, 8.036, 23.612], [3.748, 9.718, 19.952], [0.262, 4.228, 22.087], [7.321, 9.952, 19.825], [1.908, 9.664, 17.913], [6.426, 2.007, 19.264], [5.516, 8.36, 21.801], [4.021, 7.569, 15.731], [2.012, 5.64, 21.606], [9.267, 9.691, 17.913], [2.325, 6.354, 15.494], [7.26, 2.786, 23.614], [7.262, 9.477, 22.082], [9.009, 3.114, 21.798], [0.329, 8.369, 18.244], [9.012, 8.36, 21.798], [0.262, 9.476, 22.083], [7.257, 0.344, 23.556], [0.21, 4.453, 20.01], [3.552, 3.085, 17.183], [0.277, 9.707, 19.954], [9.008, 1.64, 23.184], [5.511, 3.114, 21.8], [2.104, 0.433, 19.459], [5.514, 5.643, 21.608], [0.563, 1.671, 19.148], [3.573, 1.606, 18.683], [0.157, 3.073, 17.697], [5.156, 4.357, 17.893], [3.764, 0.341, 23.555], [2.014, 3.111, 21.795], [0.263, 2.784, 23.607], [9.167, 0.52, 19.405], [5.51, 0.391, 21.596], [3.763, 8.035, 23.612], [7.259, 4.627, 19.828], [2.013, 8.361, 21.798], [7.512, 7.177, 19.601], [5.514, 6.89, 23.194], [3.573, 6.868, 19.397], [5.52, 5.743, 16.206], [5.511, 1.637, 23.185], [9.282, 7.097, 17.615], [5.603, 6.934, 17.875], [0.255, 0.343, 23.554], [5.444, 0.441, 19.436], [1.664, 2.492, 16.163], [1.989, 5.56, 19.517], [8.903, 1.928, 18.049], [1.695, 7.077, 17.256], [1.889, 4.209, 18.016], [7.26, 5.594, 23.572], [9.012, 6.891, 23.194], [3.76, 2.783, 23.614], [3.763, 4.227, 22.089], [2.01, 0.388, 21.602], [3.625, 4.855, 15.932], [3.763, 5.593, 23.564], [9.679, 3.336, 15.811], [9.273, 4.606, 17.909], [3.727, 4.452, 20.043], [5.899, 0.911, 14.752], [1.43, 5.685, 12.332], [5.324, 4.645, 12.704], [7.355, 8.435, 17.934], [9.086, 5.578, 15.898], [2.984, 1.046, 11.617], [3.743, 8.384, 17.86], [4.624, 7.775, 13.619], [4.919, 2.114, 16.141], [5.628, 5.96, 14.269], [9.339, 7.833, 14.649], [10.007, 4.406, 12.916], [7.21, 7.261, 15.757], [10.279, 7.071, 12.284], [10.071, 9.59, 12.92], [7.285, 3.382, 17.946], [0.851, 5.153, 14.853], [5.523, 9.766, 17.764], [7.162, 4.635, 16.111]]}, "notes_on_the_results": {"known_limit": "Where our DFT code holds a lanthanide's 4f shell in the core, it uses pslibrary's PAW files with an added f projector. That projector was set by agreement with VASP, so a repeat in VASP isn't wholly independent. "}, "run_times": ["melt and quench of 2 cells with the learned potential PET-MAD, 64 runs (165 atoms): 2,135 to 6,013 s each on 4 vCPUs (AMD EPYC, Intel Xeon).", "r²SCAN relaxation in our DFT code, 128 runs (165 atoms): 300 to 4,334 s each on 16 vCPUs (AMD EPYC, Intel Xeon).", "HSE06 single point in our DFT code, 4 runs (165 atoms): 596 to 1,143 s each on 16 vCPUs (AMD EPYC, Intel Xeon)."]}